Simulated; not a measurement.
{"formula": "ZrC", "space_group": "Fm-3m", "property": "relaxed structure and ground state", "method": {"name": "revPBE", "program": "dft", "in_general": "The crystal is relaxed with density functional theory in a plane-wave PAW code, using revPBE, a GGA functional, with spin. DFT starts from a learned potential's guess (PET-MAD or PET-OMat) where that lies near the starting structure, and from the starting structure too where the guess goes far. A few collinear magnetic orders are tried wherever a moment survives, and the relaxation keeps the starting symmetry unless such an order lowers it. All this is at 0 K, for perfectly ordered crystals, without zero-point energy, spin–orbit coupling, a Hubbard U or long-range dispersion forces."}, "structure": {"cell": {"a": 4.726}, "sites": [["Zr", "4a", 0, 0, 0], ["C", "4b", 0.5, 0.5, 0.5]], "relaxed_in": "revPBE", "starting_structure": "a measured one from the Crystallography Open Database", "before_relaxation": {"space_group": "Fm-3m", "cell": {"a": 4.7}, "sites": [["Zr", "4a", 0, 0, 0], ["C", "4b", 0.5, 0.5, 0.5]]}}, "values": {"volume_Å3_per_atom": 13.2, "density_g_per_cm3": 6.5, "formation_energy_eV_per_atom": -0.829, "band_gap_eV": 0.0, "magnetic_order": "none"}, "measured": ["Measured at 298 K: a = 4.700 Å (Journal of Solid State Chemistry, 2012; COD 1562921). The relaxed volume is 1.7% larger."], "notes_on_the_results": {"notes": ["Relaxed ZrC: space group Fm-3m, 2 atoms in the primitive cell, 13.20 Å³ per atom, 6.50 g/cm³", "Neighbours: Zr has 6 C at 2.36 Å and 12 Zr at 3.34 Å [ZrC₆ octahedron]. C has 6 Zr at 2.36 Å.", "Formation energy: −0.829 eV per atom, from hcp Zr (space group P6_3/mmc) and graphite (space group P6_3/mmc).", "Magnetism: no moments. No lower state came from starting with parallel spins.", "Band gap (revPBE): none, so it is a metal. Its electrons could fill whole bands, but these overlap the next by at least 1.30 eV. The density of states at the Fermi level, averaged over about 0.1 eV, is 0.15 per eV per atom."]}, "run_times": {"this_calculation": ["revPBE single point, 4 runs (2 atoms): from 1 s (7×7×7 k-mesh, spin-polarised) to 4 s (2,000 k-points, spin-polarised, light settings) on 4 vCPUs (Intel Xeon), summing to 8 s.", "revPBE relaxation, 2 runs (2 atoms, 4 steps): 4 s (15×15×15 k-mesh) and 7 s (20×20×20 k-mesh) on 4 vCPUs (Intel Xeon).", "revPBE single point with band energies (2 atoms, 12×12×12 k-mesh, bands at 256 k-points): 1 s on 4 vCPUs (Intel Xeon).", "Together these used 80 vCPU-seconds."]}}